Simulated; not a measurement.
{"material": "CoSi on InAs(001)", "family": "semiconductors under one contact", "design": {"semiconductor": "InAs", "face": "(001)", "contact": "CoSi"}, "name": "CoSi on InAs(001)", "semiconductor": "InAs", "semiconductor_face": "(001)", "contact": "CoSi", "contact_structure": "FeSi type", "contact_space_group": "P2_13", "spin": "none, so any magnetic order is left out", "terminating_element": null, "segregated_element": null, "method": "Periodic cells of alternating semiconductor and contact, each with two interfaces and its own orientation of the contact, which takes the strain. The learned potential PET-MAD chose each cell's endings and arrangement. Our DFT code then relaxed all but the semiconductor's middle in r²SCAN (PAW, 480 eV). A barrier joins r²SCAN's Fermi level to the bulk's HSE06 band edges through the electrostatic potential in that middle, with spin–orbit coupling in the valence edge. It and the interface energy are means of the cell's two interfaces. The interface energy is against the bulk semiconductor and the strained contact, whose strain energy is the learned potential's, at the chemical potentials given, which are in the middle of any range that is left free, and against the pure element for any added atoms. That with no reservoir has each cell at the potentials that favour it least, of those that the two crystals allow. A relaxation has settled once its forces are under 0.12 eV/Å and the next step promises under 0.03 eV, or once they are under 0.35 eV/Å and two steps have gained under 0.03 eV.", "check_against_measurements": {"summary": "The calculated electron barriers were compared with 84 published values, for cleanly laid metals and a few silicides on 16 semiconductors, and their difference between two semiconductors under one contact was 0.42 eV off (root mean square), or 0.38 eV without two partly finished cases. Diamond, SiC, GaN and ZnO were then set aside, as their barriers had been 0.6 to 1.2 eV off in separate checks of changing the contact, and on the other eleven it was 0.30 eV off, against 0.58 eV for predicting none, with barriers that were 0.16 eV too low on average, and nearly 0.4 eV on ZnS, ZnTe and CdTe. The difference between two contacts on one III–V crystal was worse than predicting none, and so was that between two nitrides or other such compounds on Si or Ge. On Ge, counting a later comparison, six of the seven contacts that were calculated under 0.35 eV measure 0.49 to 0.60. The ordered alloys, InAs, GaSb, AlSb, AlP, BP, BAs, BeTe, CdSe, the polar faces of CdS, compound contacts on any of these but Si and Ge, hole barriers, interface energies and the effect of changing the face are unchecked.", "properties": {"electron barrier": {"bar": "missed, with an error in a change of 0.42 eV, against a bar of 0.40 and 1.50 for predicting no change, once two partly finished cases are counted", "least_change_taken_as_resolved": "0.45 eV"}}, "failed": {"a barrier's change between two contacts on one III–V crystal": "an error in a change of 0.22 eV, against a bar of 0.40 and 0.17 for predicting no change", "a barrier's change between two nitrides or other such compounds on Si or Ge": "an error in a change of 0.36 eV, against a bar of 0.40 and 0.26 for predicting no change"}}, "notes": ["arsenic's chemical potential is against its layers as r²SCAN relaxed them, which lie much further apart than in grey arsenic", "every interface is clean and at 0 K; the search lets the outer 3 to 4 Å of each crystal mix, which for a reactive metal can take up most or all of the contact, as that may be only 11 Å thick", "the search is short and can miss the lowest arrangement, and the barriers have no image lowering or band bending", "the k-mesh is shifted to leave out the zone's centre, so states at a band's very edge aren't sampled; a negative barrier means that the Fermi level lies in the band, and its size is rough", "VASP supplied the band edges' small steps from the k-mesh to the true extrema, and the spin–orbit shift"], "caution": "Some of these results are doubtful; see the notes after them.", "electron_barrier_eV": -0.32, "hole_barrier_eV": 0.57, "hse06_band_gap_eV": 0.25, "interface_energy_J_per_m2": 1.6, "interface_energy_with_no_reservoir_J_per_m2": 1.66, "values_are": "means over the cells", "cells_without_a_result": 0, "barrier_standard_error_eV": 0.08, "barrier_standard_error_is": "from the 0.14 eV by which such a contact's cells usually scatter", "chemical_potentials_against_the_elements_eV": {"In": -0.39, "As": -0.39, "Co": -0.49, "Si": -0.49}, "cells": [{"contact_face": "(100)", "contact_strains_percent": [-1.5, -1.5], "area_angstrom2": 37.3, "formula": "As15Co28In16Si28", "electron_barrier_eV": -0.4, "hole_barrier_eV": 0.65, "interface_energy_J_per_m2": 1.49, "k_mesh": [4, 4, 1], "largest_force_eV_per_angstrom": 0.075, "relaxation_settled": true, "thickest_mixed_layer_angstrom": 0.0, "contact_atoms": 56, "contact_atoms_over_3.6_angstrom_from_the_semiconductors": 43, "structure_from_the_learned_potential": {"lattice_angstrom": [[4.319, 4.319, 0.0], [-4.319, 4.319, 0.0], [0.102, -2.295, 40.234]], "species": ["Co", "Co", "Si", "Si", "Co", "Si", "Si", "Co", "Co", "Co", "Si", "Si", "Si", "Co", "Co", "Si", "As", "In", "In", "As", "As", "In", "In", "As", "As", "In", "In", "As", "As", "In", "In", "As", "As", "In", "In", "As", "As", "In", "In", "As", "As", "In", "In", "As", "As", "In", "In", "Si", "Si", "Co", "Co", "Si", "Si", "Co", "Co", "Co", "Co", "Si", "Si", "Si", "Si", "Co", "Co", "Co", "Co", "Si", "Si", "Si", "Si", "Co", "Co", "Co", "Co", "Si", "Si", "Si", "Si", "Co", "Co", "Co", "Co", "Si", "Si", "Si", "Si", "Co", "Co"], "cartesian_positions_angstrom": [[0.951, 6.257, -14.114], [0.96, 1.934, -14.104], [-1.25, 2.814, -14.043], [-1.243, 7.114, -14.035], [3.102, 5.012, -13.217], [0.899, 4.136, -13.214], [-3.437, 4.16, -13.193], [-1.197, 5.007, -13.156], [-2.126, 2.87, -11.936], [2.167, 2.782, -11.904], [0.081, 6.299, -11.71], [0.042, 1.963, -11.707], [2.169, 5.111, -11.132], [0.071, 4.123, -10.971], [-0.045, 8.447, -10.97], [-2.137, 4.905, -10.925], [2.154, 3.251, -9.616], [-4.077, 4.414, -8.453], [-0.238, 4.413, -8.444], [-0.028, 2.213, -6.888], [0.031, 6.537, -6.89], [-2.16, 2.16, -5.344], [2.16, 2.16, -5.344], [-2.16, 4.319, -3.818], [2.16, 4.319, -3.818], [4.319, 4.319, -2.29], [0.0, 4.319, -2.29], [0.0, 2.16, -0.764], [0.0, 6.478, -0.764], [-2.16, 2.16, 0.764], [2.16, 2.16, 0.764], [-2.16, 4.319, 2.29], [2.16, 4.319, 2.29], [4.319, 4.319, 3.818], [0.0, 4.319, 3.818], [0.0, 2.16, 5.344], [0.0, 6.478, 5.344], [2.159, 6.482, 6.861], [-2.16, 6.482, 6.861], [2.163, 4.324, 8.398], [-2.156, 4.324, 8.398], [0.004, 4.388, 9.908], [0.004, 0.069, 9.908], [-0.002, 2.226, 11.466], [-0.002, 6.544, 11.466], [2.154, 5.972, 12.927], [-2.165, 5.972, 12.927], [0.092, 8.35, 15.11], [0.092, 4.031, 15.11], [-2.086, 4.849, 15.138], [2.232, 4.849, 15.138], [-1.994, 2.682, 15.78], [2.325, 2.682, 15.78], [0.118, 6.148, 16.059], [0.118, 1.829, 16.059], [-3.268, 3.954, 17.306], [1.051, 3.954, 17.306], [-1.174, 4.823, 17.317], [3.144, 4.823, 17.317], [1.01, 6.169, 18.144], [1.01, 1.85, 18.143], [-1.102, 7.045, 18.245], [-1.102, 2.726, 18.245], [2.306, 4.879, 19.5], [-2.013, 4.879, 19.5], [0.199, 4.017, 19.546], [0.199, 8.336, 19.546], [2.356, 2.672, 20.373], [-1.963, 2.672, 20.373], [0.149, 6.122, 20.442], [0.149, 1.803, 20.441], [1.055, 3.964, 21.709], [-3.264, 3.964, 21.709], [-1.154, 4.829, 21.762], [3.165, 4.829, 21.762], [1.008, 6.171, 22.591], [1.008, 1.851, 22.59], [-1.105, 2.717, 22.644], [-1.106, 7.036, 22.644], [2.309, 4.878, 23.918], [-2.01, 4.875, 23.917], [0.196, 4.012, 23.979], [0.198, 8.328, 23.982], [2.356, 2.668, 24.8], [-1.959, 2.668, 24.809], [0.152, 6.126, 24.853], [0.15, 1.806, 24.852]]}, "structure_relaxed_in_r2scan": {"lattice_angstrom": [[4.319, 4.319, 0.0], [-4.319, 4.319, 0.0], [0.088, -2.272, 40.245]], "species": ["Co", "Co", "Si", "Si", "Co", "Si", "Si", "Co", "Co", "Co", "Si", "Si", "Si", "Co", "Co", "Si", "As", "In", "In", "As", "As", "In", "In", "As", "As", "In", "In", "As", "As", "In", "In", "As", "As", "In", "In", "As", "As", "In", "In", "As", "As", "In", "In", "As", "As", "In", "In", "Si", "Si", "Co", "Co", "Si", "Si", "Co", "Co", "Co", "Co", "Si", "Si", "Si", "Si", "Co", "Co", "Co", "Co", "Si", "Si", "Si", "Si", "Co", "Co", "Co", "Co", "Si", "Si", "Si", "Si", "Co", "Co", "Co", "Co", "Si", "Si", "Si", "Si", "Co", "Co"], "cartesian_positions_angstrom": [[0.963, 6.241, -14.08], [0.969, 1.916, -14.076], [-1.234, 2.792, -14.028], [-1.234, 7.093, -14.025], [3.11, 4.979, -13.189], [0.914, 4.118, -13.207], [-3.42, 4.142, -13.181], [-1.189, 4.985, -13.112], [-2.108, 2.854, -11.906], [2.17, 2.76, -11.866], [0.102, 6.296, -11.704], [0.052, 1.949, -11.7], [2.181, 5.086, -11.114], [0.086, 4.113, -10.95], [-0.067, 8.438, -10.955], [-2.14, 4.888, -10.865], [2.143, 3.195, -9.571], [-4.088, 4.46, -8.464], [-0.273, 4.462, -8.457], [-0.036, 2.26, -6.891], [0.032, 6.579, -6.89], [-2.16, 2.16, -5.344], [2.16, 2.16, -5.344], [-2.16, 4.319, -3.818], [2.16, 4.319, -3.818], [4.319, 4.319, -2.29], [0.0, 4.319, -2.29], [0.0, 2.16, -0.764], [0.0, 6.478, -0.764], [-2.16, 2.16, 0.764], [2.16, 2.16, 0.764], [-2.16, 4.319, 2.29], [2.16, 4.319, 2.29], [4.319, 4.319, 3.818], [0.0, 4.319, 3.818], [0.0, 2.16, 5.344], [0.0, 6.478, 5.344], [2.159, 6.471, 6.866], [-2.16, 6.471, 6.866], [2.16, 4.311, 8.383], [-2.159, 4.311, 8.382], [-0.0, 4.36, 9.906], [-0.0, 0.041, 9.906], [-0.016, 2.19, 11.449], [-0.016, 6.509, 11.449], [2.136, 5.942, 12.92], [-2.183, 5.942, 12.92], [0.087, 8.366, 15.115], [0.087, 4.047, 15.115], [-2.097, 4.85, 15.136], [2.222, 4.85, 15.136], [-1.99, 2.685, 15.784], [2.329, 2.684, 15.784], [0.121, 6.164, 16.046], [0.121, 1.844, 16.046], [-3.276, 3.967, 17.284], [1.043, 3.968, 17.284], [-1.171, 4.83, 17.316], [3.148, 4.83, 17.316], [1.016, 6.176, 18.152], [1.016, 1.857, 18.152], [-1.096, 7.05, 18.221], [-1.096, 2.732, 18.22], [2.316, 4.873, 19.507], [-2.003, 4.873, 19.507], [0.202, 4.019, 19.557], [0.202, 8.338, 19.557], [2.359, 2.672, 20.379], [-1.96, 2.672, 20.379], [0.157, 6.133, 20.437], [0.157, 1.814, 20.436], [1.054, 3.976, 21.726], [-3.264, 3.976, 21.727], [-1.151, 4.832, 21.775], [3.167, 4.834, 21.774], [1.01, 6.176, 22.603], [1.01, 1.854, 22.601], [-1.106, 2.711, 22.653], [-1.107, 7.032, 22.651], [2.315, 4.873, 23.947], [-2.002, 4.867, 23.946], [0.2, 4.017, 23.996], [0.2, 8.333, 23.997], [2.355, 2.67, 24.812], [-1.96, 2.67, 24.826], [0.158, 6.137, 24.871], [0.155, 1.817, 24.869]]}}, {"contact_face": "(100)", "contact_strains_percent": [-1.5, -1.5], "area_angstrom2": 93.3, "formula": "As43Co60In45Si60", "electron_barrier_eV": -0.3, "hole_barrier_eV": 0.55, "interface_energy_J_per_m2": 1.65, "rough_electron_barriers_at_the_semiconductors_upper_and_lower_faces_from_the_field_in_its_middle_eV": [-0.36, -0.25], "k_mesh": [4, 4, 1], "largest_force_eV_per_angstrom": 0.072, "relaxation_settled": true, "thickest_mixed_layer_angstrom": 0.0, "contact_atoms": 120, "contact_atoms_over_3.6_angstrom_from_the_semiconductors": 85, "structure_from_the_learned_potential": {"lattice_angstrom": [[4.319, 8.638, 0.0], [-8.638, 4.319, 0.0], [3.306, -1.044, 40.934]], "species": ["Co", "Co", "Co", "Co", "Co", "Si", "Si", "Si", "Si", "Si", "Co", "Si", "Si", "Co", "Si", "Si", "Co", "Co", "Si", "Co", "Co", "Co", "Co", "Co", "Co", "Si", "Si", "Si", "Si", "Si", "Si", "Co", "Si", "Co", "Si", "Co", "Co", "Si", "Si", "Co", "As", "In", "In", "In", "In", "In", "As", "As", "As", "As", "As", "In", "In", "In", "In", "In", "As", "As", "As", "As", "As", "In", "In", "In", "In", "In", "As", "As", "As", "As", "As", "In", "In", "In", "In", "In", "As", "As", "As", "As", "As", "In", "In", "In", "In", "In", "As", "As", "As", "As", "As", "In", "In", "In", "In", "In", "As", "As", "As", "As", "As", "In", "In", "In", "In", "In", "As", "As", "As", "As", "As", "In", "In", "In", "In", "In", "As", "As", "As", "As", "As", "In", "In", "In", "As", "In", "In", "As", "Co", "Co", "Co", "Si", "Co", "Si", "Si", "Si", "Si", "Co", "Si", "Si", "Si", "Si", "Si", "Co", "Co", "Co", "Co", "Co", "Si", "Co", "Co", "Co", "Co", "Si", "Co", "Si", "Si", "Si", "Si", "Si", "Si", "Si", "Si", "Co", "Co", "Co", "Co", "Co", "Co", "Co", "Co", "Co", "Co", "Si", "Si", "Si", "Si", "Si", "Si", "Si", "Si", "Si", "Si", "Co", "Co", "Co", "Co", "Co", "Co", "Co", "Co", "Co", "Co", "Si", "Si", "Si", "Si", "Si", "Si", "Si", "Si", "Si", "Si", "Co", "Co", "Co", "Co", "Co"], "cartesian_positions_angstrom": [[2.463, 7.556, -16.775], [-1.008, 4.962, -16.759], [-7.027, 5.829, -16.754], [-3.581, 8.426, -16.747], [-4.459, 2.372, -16.732], [-0.364, 2.689, -16.706], [-5.548, 9.599, -16.696], [0.487, 8.72, -16.692], [-2.963, 6.128, -16.648], [-6.408, 3.542, -16.64], [-2.159, 1.377, -15.887], [0.718, 6.18, -15.878], [-0.129, 0.136, -15.874], [1.303, 3.98, -15.859], [-5.316, 7.025, -15.823], [-2.717, 3.584, -15.824], [-3.882, 10.905, -15.82], [-1.307, 7.423, -15.816], [-1.859, 9.64, -15.806], [-4.728, 4.829, -15.792], [0.191, 1.963, -14.617], [-5.061, 8.871, -14.599], [0.964, 8.006, -14.597], [-2.443, 5.416, -14.5], [-1.575, 11.471, -14.464], [-3.112, 7.718, -14.379], [-0.488, 4.26, -14.368], [0.373, 10.259, -14.341], [-6.488, 5.101, -14.336], [2.957, 6.82, -14.334], [2.673, 9.213, -13.798], [1.281, 5.5, -13.729], [-3.399, 10.156, -13.688], [-2.109, 2.806, -13.684], [-6.745, 7.633, -13.657], [-1.357, 8.963, -13.632], [-3.942, 12.476, -13.626], [-0.661, 6.718, -13.61], [-4.095, 4.086, -13.597], [-4.746, 6.337, -13.542], [0.038, 1.566, -12.304], [-2.803, 6.481, -11.689], [-1.85, 10.982, -11.658], [1.881, 6.312, -11.461], [-2.503, 2.25, -11.225], [-5.902, 6.477, -11.212], [-2.16, 8.683, -10.167], [2.048, 8.542, -9.975], [-2.178, 4.494, -9.911], [-6.381, 4.262, -9.873], [-6.386, 8.627, -9.767], [4.282, 8.614, -8.471], [-0.107, 8.574, -8.446], [-4.167, 8.703, -8.376], [0.002, 4.306, -8.374], [-4.259, 4.306, -8.28], [0.002, 10.724, -6.883], [-4.305, 6.519, -6.866], [-4.305, 10.837, -6.867], [-0.012, 2.12, -6.911], [-0.013, 6.467, -6.872], [2.16, 6.478, -5.344], [-2.16, 2.16, -5.344], [-2.16, 6.478, -5.344], [-2.16, 10.797, -5.344], [-6.478, 6.478, -5.344], [2.16, 8.638, -3.818], [-2.16, 4.319, -3.818], [-2.16, 8.638, -3.818], [-6.478, 4.319, -3.818], [2.16, 4.319, -3.818], [-4.319, 8.638, -2.29], [0.0, 0.0, -2.29], [0.0, 4.319, -2.29], [0.0, 8.638, -2.29], [-4.319, 4.319, -2.29], [-4.319, 10.797, -0.764], [0.0, 2.16, -0.764], [0.0, 6.478, -0.764], [-4.319, 2.16, -0.764], [-4.319, 6.478, -0.764], [-2.16, 6.478, 0.764], [-2.16, 10.797, 0.764], [-6.478, 6.478, 0.764], [2.16, 6.478, 0.764], [-2.16, 2.16, 0.764], [-2.16, 8.638, 2.29], [-6.478, 4.319, 2.29], [2.16, 4.319, 2.29], [2.16, 8.638, 2.29], [-2.16, 4.319, 2.29], [0.0, 4.319, 3.818], [0.0, 8.638, 3.818], [-4.319, 4.319, 3.818], [-4.319, 8.638, 3.818], [4.319, 8.638, 3.818], [0.0, 6.478, 5.344], [-4.319, 2.16, 5.344], [-4.319, 6.478, 5.344], [-4.319, 10.797, 5.344], [0.0, 2.16, 5.344], [-6.489, 6.476, 6.876], [2.16, 6.488, 6.846], [-2.148, 2.191, 6.87], [-2.164, 6.5, 6.856], [-2.16, 10.75, 6.858], [2.233, 8.649, 8.375], [-6.528, 4.265, 8.375], [2.121, 4.348, 8.387], [-2.228, 4.368, 8.41], [-2.083, 8.615, 8.442], [-4.309, 8.682, 9.84], [-0.068, 4.502, 9.899], [-4.412, 4.269, 9.905], [0.134, 8.686, 9.93], [-4.302, 12.908, 9.979], [-4.673, 6.493, 11.279], [-0.102, 2.276, 11.316], [-4.268, 10.695, 11.517], [-4.25, 2.162, 11.537], [0.437, 6.579, 11.587], [-6.697, 7.026, 12.89], [-2.078, 10.249, 12.984], [-2.045, 1.902, 13.011], [-1.15, 7.477, 13.215], [2.428, 5.776, 13.318], [-3.23, 5.865, 13.328], [-7.74, 4.397, 14.033], [-6.412, 8.248, 15.214], [-1.156, 1.285, 15.345], [-2.894, 10.917, 15.378], [-5.703, 5.991, 15.379], [-0.396, 7.395, 15.406], [0.23, 5.156, 15.4], [-3.153, 2.587, 15.442], [3.656, 7.679, 15.474], [-2.3, 8.668, 15.48], [-3.768, 4.803, 15.488], [1.385, 8.639, 16.03], [-4.613, 9.484, 16.041], [0.554, 2.624, 16.055], [-5.441, 3.452, 16.11], [-2.026, 6.024, 16.16], [1.993, 6.399, 16.209], [-4.031, 7.306, 16.296], [-1.428, 3.816, 16.326], [-0.56, 9.891, 16.34], [-7.481, 4.744, 16.344], [-5.871, 7.538, 17.547], [0.832, 4.38, 17.558], [-4.378, 11.275, 17.566], [-2.616, 1.763, 17.574], [-5.222, 5.258, 17.59], [0.192, 6.67, 17.59], [-1.771, 7.841, 17.601], [-2.408, 10.15, 17.599], [-0.679, 0.616, 17.602], [-3.257, 4.075, 17.632], [2.554, 5.724, 18.393], [-0.879, 3.141, 18.427], [-3.488, 6.606, 18.429], [-0.017, 9.19, 18.436], [-6.932, 4.011, 18.435], [-4.058, 8.817, 18.487], [1.986, 7.932, 18.493], [-7.501, 6.228, 18.497], [-4.914, 2.769, 18.517], [-1.458, 5.357, 18.518], [-0.277, 7.374, 19.776], [-1.146, 1.325, 19.771], [-6.332, 8.241, 19.757], [-2.879, 10.833, 19.771], [-3.733, 4.787, 19.78], [0.355, 5.089, 19.82], [3.8, 7.68, 19.814], [-5.693, 5.96, 19.818], [-2.242, 8.548, 19.819], [-3.099, 2.496, 19.826], [-2.014, 6.011, 20.654], [1.44, 8.6, 20.647], [0.574, 2.558, 20.641], [-4.616, 9.468, 20.633], [-5.472, 3.42, 20.651], [2.007, 6.394, 20.706], [-7.495, 4.667, 20.705], [-4.036, 7.261, 20.706], [-0.579, 9.848, 20.712], [-1.443, 3.801, 20.714], [-1.761, 7.828, 21.974], [-2.624, 1.778, 21.982], [0.824, 4.371, 21.977], [-4.362, 11.282, 21.968], [-5.216, 5.238, 21.968], [0.197, 6.656, 22.044], [-0.669, 0.615, 22.043], [-5.854, 7.528, 22.028], [-2.397, 10.116, 22.028], [-3.253, 4.065, 22.042], [-0.022, 9.193, 22.869], [-0.89, 3.143, 22.878], [2.557, 5.739, 22.865], [-6.935, 4.011, 22.849], [-3.476, 6.602, 22.858], [-1.46, 5.348, 22.925], [1.985, 7.949, 22.922], [-7.518, 6.225, 22.903], [-4.061, 8.814, 22.897], [-4.911, 2.759, 22.91]]}, "structure_relaxed_in_r2scan": {"lattice_angstrom": [[4.319, 8.638, 0.0], [-8.638, 4.319, 0.0], [3.317, -1.069, 40.961]], "species": ["Co", "Co", "Co", "Co", "Co", "Si", "Si", "Si", "Si", "Si", "Co", "Si", "Si", "Co", "Si", "Si", "Co", "Co", "Si", "Co", "Co", "Co", "Co", "Co", "Co", "Si", "Si", "Si", "Si", "Si", "Si", "Co", "Si", "Co", "Si", "Co", "Co", "Si", "Si", "Co", "As", "In", "In", "In", "In", "In", "As", "As", "As", "As", "As", "In", "In", "In", "In", "In", "As", "As", "As", "As", "As", "In", "In", "In", "In", "In", "As", "As", "As", "As", "As", "In", "In", "In", "In", "In", "As", "As", "As", "As", "As", "In", "In", "In", "In", "In", "As", "As", "As", "As", "As", "In", "In", "In", "In", "In", "As", "As", "As", "As", "As", "In", "In", "In", "In", "In", "As", "As", "As", "As", "As", "In", "In", "In", "In", "In", "As", "As", "As", "As", "As", "In", "In", "In", "As", "In", "In", "As", "Co", "Co", "Co", "Si", "Co", "Si", "Si", "Si", "Si", "Co", "Si", "Si", "Si", "Si", "Si", "Co", "Co", "Co", "Co", "Co", "Si", "Co", "Co", "Co", "Co", "Si", "Co", "Si", "Si", "Si", "Si", "Si", "Si", "Si", "Si", "Co", "Co", "Co", "Co", "Co", "Co", "Co", "Co", "Co", "Co", "Si", "Si", "Si", "Si", "Si", "Si", "Si", "Si", "Si", "Si", "Co", "Co", "Co", "Co", "Co", "Co", "Co", "Co", "Co", "Co", "Si", "Si", "Si", "Si", "Si", "Si", "Si", "Si", "Si", "Si", "Co", "Co", "Co", "Co", "Co"], "cartesian_positions_angstrom": [[2.455, 7.575, -16.768], [-1.007, 4.978, -16.756], [-7.032, 5.847, -16.747], [-3.589, 8.447, -16.739], [-4.458, 2.391, -16.733], [-0.373, 2.709, -16.722], [-5.556, 9.619, -16.698], [0.479, 8.744, -16.702], [-2.96, 6.154, -16.664], [-6.407, 3.564, -16.666], [-2.152, 1.399, -15.881], [0.708, 6.197, -15.884], [-0.138, 0.16, -15.898], [1.295, 3.993, -15.848], [-5.319, 7.048, -15.838], [-2.718, 3.608, -15.85], [-3.876, 10.931, -15.814], [-1.304, 7.447, -15.806], [-1.863, 9.666, -15.831], [-4.72, 4.857, -15.795], [0.179, 1.975, -14.598], [-5.079, 8.887, -14.588], [0.959, 8.016, -14.593], [-2.436, 5.428, -14.498], [-1.575, 11.497, -14.469], [-3.128, 7.735, -14.388], [-0.497, 4.278, -14.351], [0.36, 10.274, -14.353], [-6.493, 5.112, -14.356], [2.944, 6.837, -14.356], [2.669, 9.24, -13.813], [1.29, 5.497, -13.727], [-3.393, 10.18, -13.699], [-2.141, 2.816, -13.709], [-6.754, 7.627, -13.657], [-1.368, 8.994, -13.654], [-3.942, 12.487, -13.663], [-0.653, 6.744, -13.6], [-4.096, 4.106, -13.631], [-4.737, 6.336, -13.559], [0.111, 1.497, -12.299], [-2.748, 6.518, -11.717], [-1.807, 10.905, -11.698], [1.834, 6.268, -11.459], [-2.428, 2.255, -11.251], [-5.865, 6.464, -11.242], [-2.202, 8.668, -10.096], [2.035, 8.532, -9.986], [-2.176, 4.499, -9.907], [-6.366, 4.235, -9.899], [-6.39, 8.598, -9.75], [4.283, 8.603, -8.506], [-0.113, 8.553, -8.446], [-4.187, 8.698, -8.338], [-0.002, 4.284, -8.377], [-4.262, 4.291, -8.298], [0.002, 10.716, -6.87], [-4.312, 6.497, -6.844], [-4.314, 10.85, -6.85], [-0.013, 2.102, -6.903], [-0.008, 6.449, -6.855], [2.16, 6.478, -5.344], [-2.16, 2.16, -5.344], [-2.16, 6.478, -5.344], [-2.16, 10.797, -5.344], [-6.478, 6.478, -5.344], [2.16, 8.638, -3.818], [-2.16, 4.319, -3.818], [-2.16, 8.638, -3.818], [-6.478, 4.319, -3.818], [2.16, 4.319, -3.818], [-4.319, 8.638, -2.29], [0.0, 0.0, -2.29], [0.0, 4.319, -2.29], [0.0, 8.638, -2.29], [-4.319, 4.319, -2.29], [-4.319, 10.797, -0.764], [0.0, 2.16, -0.764], [0.0, 6.478, -0.764], [-4.319, 2.16, -0.764], [-4.319, 6.478, -0.764], [-2.16, 6.478, 0.764], [-2.16, 10.797, 0.764], [-6.478, 6.478, 0.764], [2.16, 6.478, 0.764], [-2.16, 2.16, 0.764], [-2.16, 8.638, 2.29], [-6.478, 4.319, 2.29], [2.16, 4.319, 2.29], [2.16, 8.638, 2.29], [-2.16, 4.319, 2.29], [0.0, 4.319, 3.818], [0.0, 8.638, 3.818], [-4.319, 4.319, 3.818], [-4.319, 8.638, 3.818], [4.319, 8.638, 3.818], [0.0, 6.478, 5.344], [-4.319, 2.16, 5.344], [-4.319, 6.478, 5.344], [-4.319, 10.797, 5.344], [0.0, 2.16, 5.344], [-6.49, 6.487, 6.887], [2.159, 6.488, 6.858], [-2.147, 2.198, 6.877], [-2.164, 6.51, 6.868], [-2.16, 10.746, 6.866], [2.23, 8.66, 8.369], [-6.543, 4.27, 8.361], [2.112, 4.354, 8.39], [-2.233, 4.37, 8.406], [-2.083, 8.626, 8.452], [-4.321, 8.691, 9.863], [-0.08, 4.514, 9.92], [-4.428, 4.272, 9.901], [0.145, 8.712, 9.952], [-4.309, 12.911, 9.995], [-4.694, 6.495, 11.253], [-0.094, 2.284, 11.325], [-4.294, 10.706, 11.546], [-4.269, 2.189, 11.55], [0.434, 6.604, 11.576], [-6.69, 7.042, 12.925], [-2.086, 10.201, 12.994], [-2.05, 1.947, 13.018], [-1.187, 7.476, 13.211], [2.409, 5.784, 13.376], [-3.262, 5.84, 13.313], [-7.754, 4.4, 14.029], [-6.437, 8.242, 15.231], [-1.16, 1.283, 15.341], [-2.912, 10.905, 15.367], [-5.711, 5.97, 15.371], [-0.41, 7.385, 15.396], [0.222, 5.14, 15.427], [-3.158, 2.575, 15.451], [3.656, 7.683, 15.492], [-2.314, 8.661, 15.491], [-3.773, 4.777, 15.47], [1.38, 8.624, 16.032], [-4.628, 9.466, 16.054], [0.559, 2.602, 16.084], [-5.447, 3.431, 16.105], [-2.031, 6.001, 16.166], [1.98, 6.397, 16.182], [-4.023, 7.293, 16.267], [-1.422, 3.8, 16.316], [-0.555, 9.874, 16.319], [-7.486, 4.731, 16.323], [-5.858, 7.527, 17.552], [0.853, 4.389, 17.536], [-4.361, 11.278, 17.55], [-2.601, 1.76, 17.547], [-5.215, 5.255, 17.57], [0.199, 6.671, 17.598], [-1.765, 7.845, 17.581], [-2.397, 10.143, 17.606], [-0.67, 0.606, 17.621], [-3.25, 4.071, 17.629], [2.569, 5.725, 18.398], [-0.864, 3.141, 18.432], [-3.482, 6.596, 18.427], [-0.009, 9.183, 18.434], [-6.921, 4.002, 18.441], [-4.054, 8.809, 18.467], [1.989, 7.932, 18.479], [-7.498, 6.221, 18.481], [-4.906, 2.762, 18.489], [-1.456, 5.358, 18.494], [-0.277, 7.36, 19.785], [-1.143, 1.315, 19.779], [-6.327, 8.229, 19.762], [-2.875, 10.818, 19.782], [-3.734, 4.77, 19.787], [0.362, 5.089, 19.827], [3.806, 7.676, 19.824], [-5.687, 5.958, 19.825], [-2.236, 8.546, 19.829], [-3.093, 2.494, 19.835], [-2.009, 6.008, 20.656], [1.445, 8.596, 20.653], [0.582, 2.555, 20.648], [-4.611, 9.462, 20.639], [-5.465, 3.414, 20.653], [2.025, 6.391, 20.698], [-7.478, 4.663, 20.697], [-4.019, 7.258, 20.697], [-0.561, 9.846, 20.703], [-1.422, 3.8, 20.704], [-1.751, 7.835, 21.998], [-2.612, 1.787, 22.002], [0.837, 4.38, 21.999], [-4.352, 11.287, 21.989], [-5.205, 5.243, 21.989], [0.201, 6.652, 22.055], [-0.665, 0.608, 22.05], [-5.847, 7.522, 22.037], [-2.392, 10.109, 22.04], [-3.248, 4.06, 22.049], [-0.014, 9.189, 22.874], [-0.878, 3.139, 22.881], [2.566, 5.735, 22.872], [-6.929, 4.003, 22.852], [-3.466, 6.596, 22.863], [-1.463, 5.341, 22.929], [1.98, 7.941, 22.925], [-7.522, 6.216, 22.903], [-4.065, 8.804, 22.908], [-4.915, 2.755, 22.913]]}}, {"contact_face": "(100)", "contact_strains_percent": [-1.5, -1.5], "area_angstrom2": 93.3, "formula": "As44Co70In45Si70", "electron_barrier_eV": -0.26, "hole_barrier_eV": 0.51, "interface_energy_J_per_m2": 1.65, "k_mesh": [4, 4, 1], "largest_force_eV_per_angstrom": 0.069, "relaxation_settled": true, "thickest_mixed_layer_angstrom": 0.0, "contact_atoms": 140, "contact_atoms_over_3.6_angstrom_from_the_semiconductors": 106, "structure_from_the_learned_potential": {"lattice_angstrom": [[4.319, 8.638, 0.0], [-8.638, 4.319, 0.0], [1.166, 4.447, 43.234]], "species": ["Co", "Co", "Co", "Co", "Co", "Si", "Si", "Si", "Si", "Si", "Co", "Si", "Si", "Si", "Si", "Co", "Co", "Co", "Co", "Si", "Co", "Co", "Co", "Co", "Si", "Co", "Si", "Si", "Si", "Si", "Co", "Si", "Si", "Si", "Co", "Co", "Co", "Si", "Si", "Co", "As", "As", "In", "In", "In", "In", "In", "As", "As", "As", "As", "As", "In", "In", "In", "In", "In", "As", "As", "As", "As", "As", "In", "In", "In", "In", "In", "As", "As", "As", "As", "As", "In", "In", "In", "In", "In", "As", "As", "As", "As", "As", "In", "In", "In", "In", "In", "As", "As", "As", "As", "As", "In", "In", "In", "In", "In", "As", "As", "As", "As", "As", "In", "In", "In", "In", "In", "As", "As", "As", "As", "As", "In", "In", "In", "In", "In", "As", "As", "As", "As", "As", "In", "In", "In", "In", "In", "As", "As", "Co", "Si", "Co", "Si", "Co", "Si", "Si", "Co", "Co", "Si", "Si", "Si", "Si", "Si", "Si", "Co", "Co", "Co", "Co", "Co", "Co", "Si", "Co", "Co", "Si", "Co", "Si", "Si", "Si", "Co", "Si", "Si", "Si", "Si", "Si", "Co", "Co", "Co", "Co", "Co", "Co", "Co", "Co", "Co", "Co", "Si", "Si", "Si", "Si", "Si", "Si", "Si", "Si", "Si", "Si", "Co", "Co", "Co", "Co", "Co", "Co", "Co", "Co", "Co", "Co", "Si", "Si", "Si", "Si", "Si", "Si", "Si", "Si", "Si", "Si", "Co", "Co", "Co", "Co", "Co", "Co", "Co", "Co", "Co", "Co", "Si", "Si", "Si", "Si", "Si", "Si", "Si", "Si", "Si", "Si", "Co", "Co", "Co", "Co", "Co"], "cartesian_positions_angstrom": [[-4.262, 10.952, -16.941], [-2.536, 1.447, -16.931], [-5.103, 4.904, -16.924], [-1.655, 7.473, -16.9], [0.928, 4.044, -16.904], [-5.437, 8.986, -16.86], [-0.236, 2.077, -16.853], [-1.964, 11.576, -16.852], [0.608, 8.118, -16.833], [-2.813, 5.511, -16.809], [-7.566, 4.618, -16.05], [-2.89, 9.21, -16.039], [3.16, 8.355, -16.037], [-6.3, 6.637, -16.008], [-3.75, 3.163, -16.006], [-4.104, 7.175, -15.993], [-0.701, 9.783, -15.99], [-1.527, 3.745, -15.976], [1.899, 6.335, -15.971], [-0.285, 5.76, -15.96], [-4.72, 9.538, -14.779], [0.514, 2.597, -14.744], [1.303, 8.626, -14.729], [-5.579, 3.443, -14.732], [-1.867, 1.913, -14.622], [-2.085, 6.0, -14.613], [-3.533, 11.495, -14.561], [1.646, 4.562, -14.49], [-4.369, 5.374, -14.481], [-0.907, 8.016, -14.464], [-0.427, 0.32, -13.926], [-3.327, 7.703, -13.891], [-6.815, 5.189, -13.88], [2.655, 7.007, -13.818], [-2.286, 9.778, -13.821], [-3.068, 3.637, -13.821], [-5.567, 7.212, -13.794], [-0.806, 4.25, -13.757], [-0.035, 10.36, -13.757], [0.389, 6.282, -13.659], [-4.428, 9.254, -12.477], [-0.161, 2.08, -12.433], [-1.486, 6.39, -11.712], [-1.876, 10.641, -11.434], [-2.7, 2.332, -11.419], [-6.283, 6.621, -11.369], [1.615, 6.422, -11.319], [-6.398, 4.281, -10.03], [2.046, 8.689, -9.999], [-2.048, 8.459, -9.948], [-2.184, 4.458, -9.938], [2.12, 4.352, -9.739], [4.308, 8.625, -8.542], [-4.229, 8.648, -8.403], [-4.329, 4.373, -8.379], [0.015, 8.616, -8.32], [-0.088, 4.256, -8.314], [0.005, 10.824, -6.881], [-4.324, 6.508, -6.859], [-4.304, 10.829, -6.922], [-0.008, 2.069, -6.886], [0.0, 6.446, -6.84], [2.16, 6.478, -5.344], [-2.16, 2.16, -5.344], [-2.16, 6.478, -5.344], [-2.16, 10.797, -5.344], [-6.478, 6.478, -5.344], [2.16, 8.638, -3.818], [-2.16, 4.319, -3.818], [-2.16, 8.638, -3.818], [-6.478, 4.319, -3.818], [2.16, 4.319, -3.818], [-4.319, 8.638, -2.29], [0.0, 0.0, -2.29], [0.0, 4.319, -2.29], [0.0, 8.638, -2.29], [-4.319, 4.319, -2.29], [-4.319, 10.797, -0.764], [0.0, 2.16, -0.764], [0.0, 6.478, -0.764], [-4.319, 2.16, -0.764], [-4.319, 6.478, -0.764], [-2.16, 6.478, 0.764], [-2.16, 10.797, 0.764], [-6.478, 6.478, 0.764], [2.16, 6.478, 0.764], [-2.16, 2.16, 0.764], [-2.16, 8.638, 2.29], [-6.478, 4.319, 2.29], [2.16, 4.319, 2.29], [2.16, 8.638, 2.29], [-2.16, 4.319, 2.29], [0.0, 4.319, 3.818], [0.0, 8.638, 3.818], [-4.319, 4.319, 3.818], [-4.319, 8.638, 3.818], [4.319, 8.638, 3.818], [0.0, 6.478, 5.344], [-4.319, 2.16, 5.344], [-4.319, 6.478, 5.344], [-4.319, 10.797, 5.344], [0.0, 2.16, 5.344], [-6.469, 6.477, 6.855], [2.158, 6.449, 6.86], [-2.169, 2.188, 6.859], [-2.158, 6.514, 6.862], [-2.162, 10.815, 6.876], [2.098, 8.631, 8.339], [-2.168, 4.366, 8.398], [-6.399, 8.606, 8.412], [-6.542, 4.345, 8.419], [-2.14, 8.658, 8.432], [0.048, 4.26, 9.843], [-4.363, 4.28, 9.877], [4.194, 8.644, 9.882], [0.013, 8.646, 9.954], [-4.257, 8.645, 9.999], [0.065, 6.398, 11.348], [-0.211, 2.148, 11.426], [-4.272, 10.874, 11.476], [-4.169, 2.202, 11.49], [-4.343, 6.451, 11.642], [-2.007, 5.796, 12.881], [-2.014, 11.279, 12.898], [-6.951, 5.529, 12.964], [2.166, 6.449, 12.981], [-2.159, 2.619, 13.251], [-5.498, 8.04, 13.323], [-2.174, 8.49, 13.968], [-1.831, 4.465, 15.15], [2.912, 8.953, 15.227], [-4.269, 7.982, 15.272], [-6.658, 7.219, 15.276], [-1.034, 10.44, 15.273], [-4.12, 3.816, 15.301], [-0.502, 6.395, 15.32], [1.695, 7.035, 15.366], [-7.835, 5.285, 15.386], [-3.262, 9.999, 15.489], [-0.533, 2.704, 15.956], [0.359, 8.738, 15.974], [-3.157, 6.115, 15.999], [-5.733, 9.6, 16.036], [-6.602, 3.57, 16.046], [-2.76, 2.116, 16.094], [0.713, 4.668, 16.218], [-5.351, 5.573, 16.248], [-1.844, 8.141, 16.261], [-4.508, 11.631, 16.295], [-1.358, 5.869, 17.46], [-2.518, 3.92, 17.455], [2.108, 8.503, 17.484], [-4.806, 3.281, 17.488], [-5.101, 7.405, 17.5], [-7.386, 6.762, 17.514], [0.946, 6.525, 17.518], [0.067, 0.507, 17.532], [-1.65, 9.971, 17.54], [-3.954, 9.345, 17.558], [0.87, 10.202, 18.297], [0.004, 4.149, 18.321], [-6.038, 5.012, 18.352], [-2.583, 7.582, 18.357], [-5.183, 11.071, 18.376], [-1.251, 2.147, 18.403], [-3.818, 5.569, 18.411], [-0.369, 8.168, 18.424], [2.219, 4.721, 18.44], [-2.956, 11.631, 18.449], [-4.4, 7.853, 19.701], [1.64, 7.0, 19.698], [-0.935, 10.452, 19.695], [-7.86, 5.271, 19.701], [-1.807, 4.402, 19.673], [-3.226, 9.814, 19.756], [2.812, 8.962, 19.732], [-4.089, 3.767, 19.732], [-6.684, 7.223, 19.74], [-0.64, 6.356, 19.729], [-5.762, 9.597, 20.571], [0.288, 8.735, 20.563], [-6.622, 3.552, 20.573], [-0.581, 2.688, 20.554], [-3.167, 6.134, 20.558], [-1.921, 8.154, 20.631], [-4.519, 11.618, 20.634], [-2.787, 2.114, 20.623], [-5.375, 5.564, 20.627], [0.663, 4.704, 20.626], [-3.944, 9.344, 21.906], [2.1, 8.482, 21.902], [-4.806, 3.296, 21.901], [-7.402, 6.753, 21.899], [-1.355, 5.885, 21.897], [-1.657, 9.975, 21.957], [0.064, 0.476, 21.956], [-2.525, 3.928, 21.949], [-5.115, 7.383, 21.953], [0.928, 6.522, 21.954], [-2.582, 7.606, 22.782], [-5.175, 11.066, 22.784], [0.872, 10.201, 22.784], [-6.038, 5.016, 22.781], [0.004, 4.152, 22.779], [-2.963, 11.638, 22.839], [-1.243, 2.137, 22.837], [-3.83, 5.588, 22.836], [2.216, 4.729, 22.835], [-0.374, 8.184, 22.84], [-4.401, 7.862, 24.106], [1.643, 7.002, 24.107], [-0.942, 10.452, 24.116], [-7.859, 5.268, 24.106], [-1.816, 4.407, 24.108], [-3.226, 9.822, 24.174], [2.809, 8.961, 24.175], [-4.098, 3.773, 24.179], [-6.69, 7.232, 24.162], [-0.645, 6.369, 24.166], [-5.76, 9.606, 24.988], [0.282, 8.738, 25.008], [-6.624, 3.549, 25.002], [-0.593, 2.691, 24.996], [-3.181, 6.145, 24.995], [-1.924, 8.162, 25.049], [-4.513, 11.617, 25.039], [-2.793, 2.112, 25.059], [-5.385, 5.566, 25.036], [0.658, 4.708, 25.033]]}, "structure_relaxed_in_r2scan": {"lattice_angstrom": [[4.319, 8.638, 0.0], [-8.638, 4.319, 0.0], [1.185, 4.445, 43.253]], "species": ["Co", "Co", "Co", "Co", "Co", "Si", "Si", "Si", "Si", "Si", "Co", "Si", "Si", "Si", "Si", "Co", "Co", "Co", "Co", "Si", "Co", "Co", "Co", "Co", "Si", "Co", "Si", "Si", "Si", "Si", "Co", "Si", "Si", "Si", "Co", "Co", "Co", "Si", "Si", "Co", "As", "As", "In", "In", "In", "In", "In", "As", "As", "As", "As", "As", "In", "In", "In", "In", "In", "As", "As", "As", "As", "As", "In", "In", "In", "In", "In", "As", "As", "As", "As", "As", "In", "In", "In", "In", "In", "As", "As", "As", "As", "As", "In", "In", "In", "In", "In", "As", "As", "As", "As", "As", "In", "In", "In", "In", "In", "As", "As", "As", "As", "As", "In", "In", "In", "In", "In", "As", "As", "As", "As", "As", "In", "In", "In", "In", "In", "As", "As", "As", "As", "As", "In", "In", "In", "In", "In", "As", "As", "Co", "Si", "Co", "Si", "Co", "Si", "Si", "Co", "Co", "Si", "Si", "Si", "Si", "Si", "Si", "Co", "Co", "Co", "Co", "Co", "Co", "Si", "Co", "Co", "Si", "Co", "Si", "Si", "Si", "Co", "Si", "Si", "Si", "Si", "Si", "Co", "Co", "Co", "Co", "Co", "Co", "Co", "Co", "Co", "Co", "Si", "Si", "Si", "Si", "Si", "Si", "Si", "Si", "Si", "Si", "Co", "Co", "Co", "Co", "Co", "Co", "Co", "Co", "Co", "Co", "Si", "Si", "Si", "Si", "Si", "Si", "Si", "Si", "Si", "Si", "Co", "Co", "Co", "Co", "Co", "Co", "Co", "Co", "Co", "Co", "Si", "Si", "Si", "Si", "Si", "Si", "Si", "Si", "Si", "Si", "Co", "Co", "Co", "Co", "Co"], "cartesian_positions_angstrom": [[-4.277, 10.955, -16.924], [-2.546, 1.447, -16.912], [-5.099, 4.903, -16.91], [-1.666, 7.473, -16.882], [0.917, 4.047, -16.883], [-5.454, 8.988, -16.863], [-0.254, 2.076, -16.859], [-1.978, 11.582, -16.86], [0.594, 8.121, -16.834], [-2.826, 5.513, -16.818], [-7.575, 4.626, -16.035], [-2.903, 9.213, -16.058], [3.157, 8.362, -16.03], [-6.307, 6.632, -16.019], [-3.758, 3.163, -16.015], [-4.118, 7.185, -15.981], [-0.722, 9.79, -15.979], [-1.536, 3.754, -15.96], [1.887, 6.343, -15.942], [-0.3, 5.767, -15.969], [-4.711, 9.538, -14.765], [0.507, 2.59, -14.737], [1.297, 8.62, -14.717], [-5.58, 3.44, -14.725], [-1.869, 1.897, -14.623], [-2.081, 5.993, -14.577], [-3.535, 11.494, -14.562], [1.64, 4.551, -14.506], [-4.366, 5.368, -14.455], [-0.894, 8.007, -14.456], [-0.419, 0.32, -13.89], [-3.335, 7.713, -13.931], [-6.816, 5.196, -13.9], [2.668, 7.012, -13.81], [-2.284, 9.773, -13.816], [-3.048, 3.636, -13.837], [-5.567, 7.219, -13.801], [-0.786, 4.244, -13.768], [-0.025, 10.366, -13.771], [0.41, 6.284, -13.661], [-4.402, 9.262, -12.477], [-0.168, 2.122, -12.397], [-1.473, 6.366, -11.754], [-1.799, 10.655, -11.458], [-2.725, 2.301, -11.445], [-6.303, 6.644, -11.38], [1.648, 6.446, -11.344], [-6.387, 4.291, -10.046], [2.066, 8.696, -9.985], [-2.055, 8.452, -9.973], [-2.18, 4.438, -9.952], [2.136, 4.378, -9.74], [4.327, 8.624, -8.55], [-4.22, 8.655, -8.402], [-4.32, 4.374, -8.392], [0.011, 8.608, -8.334], [-0.086, 4.252, -8.331], [0.003, 10.82, -6.874], [-4.325, 6.508, -6.853], [-4.299, 10.836, -6.908], [-0.005, 2.072, -6.879], [0.001, 6.442, -6.834], [2.16, 6.478, -5.344], [-2.16, 2.16, -5.344], [-2.16, 6.478, -5.344], [-2.16, 10.797, -5.344], [-6.478, 6.478, -5.344], [2.16, 8.638, -3.818], [-2.16, 4.319, -3.818], [-2.16, 8.638, -3.818], [-6.478, 4.319, -3.818], [2.16, 4.319, -3.818], [-4.319, 8.638, -2.29], [0.0, 0.0, -2.29], [0.0, 4.319, -2.29], [0.0, 8.638, -2.29], [-4.319, 4.319, -2.29], [-4.319, 10.797, -0.764], [0.0, 2.16, -0.764], [0.0, 6.478, -0.764], [-4.319, 2.16, -0.764], [-4.319, 6.478, -0.764], [-2.16, 6.478, 0.764], [-2.16, 10.797, 0.764], [-6.478, 6.478, 0.764], [2.16, 6.478, 0.764], [-2.16, 2.16, 0.764], [-2.16, 8.638, 2.29], [-6.478, 4.319, 2.29], [2.16, 4.319, 2.29], [2.16, 8.638, 2.29], [-2.16, 4.319, 2.29], [0.0, 4.319, 3.818], [0.0, 8.638, 3.818], [-4.319, 4.319, 3.818], [-4.319, 8.638, 3.818], [4.319, 8.638, 3.818], [0.0, 6.478, 5.344], [-4.319, 2.16, 5.344], [-4.319, 6.478, 5.344], [-4.319, 10.797, 5.344], [0.0, 2.16, 5.344], [-6.467, 6.463, 6.866], [2.161, 6.438, 6.867], [-2.167, 2.176, 6.865], [-2.156, 6.511, 6.87], [-2.164, 10.81, 6.885], [2.114, 8.62, 8.335], [-2.156, 4.352, 8.372], [-6.386, 8.598, 8.405], [-6.522, 4.332, 8.421], [-2.155, 8.657, 8.43], [0.055, 4.266, 9.838], [-4.328, 4.27, 9.891], [4.211, 8.636, 9.902], [0.014, 8.644, 9.941], [-4.262, 8.63, 10.039], [0.056, 6.405, 11.328], [-0.19, 2.164, 11.422], [-4.249, 10.864, 11.502], [-4.128, 2.178, 11.484], [-4.358, 6.422, 11.648], [-2.011, 5.822, 12.904], [-1.967, 11.31, 12.911], [-6.919, 5.539, 12.963], [2.152, 6.545, 12.981], [-2.13, 2.638, 13.287], [-5.53, 8.103, 13.368], [-2.12, 8.51, 13.962], [-1.842, 4.486, 15.158], [2.916, 8.95, 15.238], [-4.251, 8.004, 15.268], [-6.667, 7.217, 15.285], [-1.04, 10.466, 15.275], [-4.12, 3.829, 15.322], [-0.496, 6.412, 15.307], [1.698, 7.048, 15.366], [-7.857, 5.29, 15.377], [-3.246, 10.002, 15.511], [-0.54, 2.713, 15.952], [0.355, 8.752, 15.959], [-3.179, 6.126, 16.016], [-5.738, 9.6, 16.049], [-6.617, 3.58, 16.078], [-2.762, 2.113, 16.045], [0.712, 4.657, 16.201], [-5.364, 5.566, 16.235], [-1.844, 8.161, 16.248], [-4.515, 11.631, 16.297], [-1.348, 5.868, 17.423], [-2.515, 3.913, 17.452], [2.112, 8.497, 17.467], [-4.792, 3.273, 17.472], [-5.098, 7.4, 17.505], [-7.377, 6.76, 17.5], [0.949, 6.519, 17.517], [0.068, 0.506, 17.542], [-1.648, 9.972, 17.561], [-3.942, 9.34, 17.549], [0.877, 10.198, 18.309], [0.008, 4.142, 18.324], [-6.036, 5.011, 18.358], [-2.578, 7.576, 18.358], [-5.183, 11.062, 18.385], [-1.248, 2.15, 18.376], [-3.814, 5.572, 18.387], [-0.36, 8.169, 18.404], [2.218, 4.722, 18.419], [-2.956, 11.637, 18.433], [-4.409, 7.858, 19.704], [1.633, 7.0, 19.702], [-0.942, 10.455, 19.707], [-7.867, 5.277, 19.709], [-1.815, 4.408, 19.668], [-3.222, 9.815, 19.77], [2.816, 8.963, 19.74], [-4.085, 3.766, 19.739], [-6.68, 7.224, 19.75], [-0.636, 6.355, 19.736], [-5.763, 9.596, 20.578], [0.288, 8.735, 20.567], [-6.622, 3.554, 20.58], [-0.582, 2.689, 20.558], [-3.167, 6.133, 20.562], [-1.917, 8.138, 20.62], [-4.516, 11.609, 20.627], [-2.783, 2.103, 20.614], [-5.372, 5.552, 20.62], [0.664, 4.693, 20.616], [-3.931, 9.338, 21.921], [2.111, 8.477, 21.917], [-4.793, 3.291, 21.916], [-7.392, 6.749, 21.914], [-1.344, 5.879, 21.911], [-1.652, 9.972, 21.966], [0.066, 0.476, 21.965], [-2.52, 3.926, 21.957], [-5.111, 7.382, 21.961], [0.931, 6.52, 21.962], [-2.578, 7.602, 22.787], [-5.17, 11.063, 22.791], [0.876, 10.199, 22.791], [-6.036, 5.014, 22.788], [0.008, 4.151, 22.787], [-2.961, 11.646, 22.84], [-1.24, 2.145, 22.837], [-3.829, 5.594, 22.836], [2.219, 4.736, 22.836], [-0.372, 8.192, 22.839], [-4.402, 7.866, 24.13], [1.638, 7.004, 24.132], [-0.945, 10.455, 24.139], [-7.864, 5.272, 24.134], [-1.822, 4.409, 24.133], [-3.216, 9.818, 24.184], [2.816, 8.958, 24.186], [-4.089, 3.768, 24.192], [-6.682, 7.229, 24.174], [-0.638, 6.364, 24.177], [-5.75, 9.602, 24.998], [0.288, 8.737, 25.014], [-6.618, 3.547, 25.007], [-0.587, 2.695, 25.003], [-3.174, 6.144, 25.003], [-1.916, 8.148, 25.055], [-4.509, 11.605, 25.049], [-2.784, 2.098, 25.075], [-5.379, 5.556, 25.047], [0.668, 4.697, 25.044]]}}], "notes_on_the_results": {"notes": ["at electron barriers under 0.11 eV the Fermi level is inside r²SCAN's own conduction band, whose electrons may hold the barrier up", "the search could add or remove atoms at the chemical potentials given, as if from a reservoir, and the interface energy includes what that gained; had the two crystals been their only source, with pure elements left over, the same cells would give 1.66 J/m², or less if those elements reacted in turn"]}, "run_times": ["structure search with the learned potential PET-MAD, 3 runs (87 to 229 atoms): 864 to 1,599 s each on 16 vCPUs (AMD EPYC).", "r²SCAN relaxation in our DFT code, 2 runs (87 to 208 atoms): 71 to 340 s each on 16 vCPUs (AMD EPYC).", "r²SCAN single point in our DFT code (87 atoms): 343 s on 16 vCPUs (Intel Xeon).", "r²SCAN single point in our DFT code, 2 runs (208 to 229 atoms): 463 to 503 s each on 60 vCPUs (AMD EPYC, Intel Xeon).", "r²SCAN relaxation in our DFT code (229 atoms): 199 s on 60 vCPUs (AMD EPYC)."]}